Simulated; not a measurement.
{"formula": "RuRh5Pt6", "space_group": "Immm", "property": "orbital make-up of the electronic states", "method": {"name": "r²SCAN, with Löwdin's projections of the states", "program": "our DFT code", "known_error": "In our tests on 61 crystals, our DFT code and VASP agreed within 0.05 eV on a centre and 1 point on a share nine times in ten, but another choice of orbitals often changes a share by 10 to 60% of itself, and typically moves a centre by 0.1 eV, or by 0.3 for an early metal's d and 0.7 for a metal's p."}, "notes": ["Our DFT code projects the states on free atoms' orbitals, made orthogonal by Löwdin's method, and our own script averages over energy, so counts and shares are approximate.", "A shell's centre is the mean energy of the middle 80% of its filled states, over all its element's atoms, and its marks are the means around their 10% and 90% points. Its count includes its share of the bonds, so a formally empty shell has one too.", "Energies are from the Fermi level, and states are counted down to −12 eV. A shell may have gaps between its marks, so its centre is a mean and needn't be a level. Weight in a distant band can pull a mark far out, and the centre too.", "Densities of states are of both spins, and are converged to about 5%, except beside narrow peaks and in dips. Those at the Fermi level are averaged over about 0.1 eV, so beside a steep edge they take in its tail.", "The rest of the states lies in shells that aren't named, such as most elements' outer s, or in no orbital, as between the atoms. Most metals' empty p shells aren't projected on, so their neighbours' counts and shares take in part of that weight.", "These states are calculated without spin–orbit coupling, which would split Pt 5d.", "The remaining notes are on the crystal's structure and ground state.", "The magnetic orders were compared without spin–orbit coupling, which is strong on Ru, and can change which is lowest.", "r²SCAN can give a metal moments that are too large, or that the real one lacks, and can choose the wrong order."], "structure": {"cell": {"a": 3.87, "b": 7.752, "c": 11.615}, "sites": [["Ru", "2a", 0, 0, 0], ["Rh", "2d", 0.5, 0, 0.5], ["Rh", "4i", 0, 0, 0.335], ["Rh", "4j", 0.5, 0, 0.1641], ["Pt", "4h", 0, 0.2515, 0.5], ["Pt", "8l", 0, 0.2491, 0.1667]], "relaxed_in": "r²SCAN", "starting_structure": "a calculated one from the Alexandria database"}, "values": {"filled_shells": {"Ru 4d": {"electrons_per_atom": 7.1, "centre_eV": -3.08, "lower_mark_eV": -6.1, "upper_mark_eV": -0.6}, "Rh 4d": {"electrons_per_atom": 8.2, "centre_eV": -2.84, "lower_mark_eV": -5.8, "upper_mark_eV": -0.6}, "Pt 5d": {"electrons_per_atom": 8.8, "centre_eV": -3.94, "lower_mark_eV": -6.2, "upper_mark_eV": -1.0}}, "states_at_the_fermi_level_per_eV_per_atom": 1.32, "mean_states_per_eV_per_atom_in_ranges_from_the_fermi_level": {"−1.5 to 0 eV": 1.22, "−0.3 to 0 eV": 1.23, "0 to 0.3 eV": 1.56, "0 to 1.5 eV": 0.87}, "shares_at_the_fermi_level_percent": {"Rh 4d": 47, "Pt 5d": 41, "Ru 4d": 8, "the rest": 4}, "states_at_the_fermi_level_per_eV_per_atom_of_its_element": {"Ru 4d": 1.3, "Rh 4d": 1.47, "Pt 5d": 1.09}}, "ground_state": {"method": "r²SCAN", "program": "our DFT code", "energy_above_hull_meV_per_atom": 21, "magnetic_order": "antiferromagnetic"}, "notes_on_the_results": {"notes": ["Within 1.5 eV of the Fermi level the density of states, per eV and atom and averaged over about 0.1 eV, is highest (1.61) at +0.25 eV. Within 1.5 eV of the Fermi level it is lowest (0.26) at +1.35 eV."]}, "run_times": {"this_property": ["Our DFT code, r²SCAN single point with density of states (24 atoms, 135 k-points, 918-point k-mesh for the density of states, spin-polarised): 4.6 min on 16 vCPUs (Intel Xeon)."]}}